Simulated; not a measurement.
{"formula": "CaScF5", "space_group": "C2/c", "property": "infrared spectrum", "method": {"name": "r²SCAN, from the harmonic vibrations at Γ and the Born charges", "program": "dft", "known_error": "In our tests of r²SCAN on 200 measured infrared and Raman lines of 41 crystals, half of the frequencies were within 1.6% and nine in ten within 7%, soft ones worst, but no intensity was compared with a measurement."}, "notes": ["By symmetry, the optical modes are 8Ag + 10Bg, seen in Raman spectra alone; and 10Au + 11Bu, seen in infrared spectra alone.", "Only a few kinds of bond are examined in naming a mode's motion, so it may also stretch others.", "The lines are at their harmonic, transverse frequencies. Stability away from Γ wasn't calculated. Intensities are areas, averaged over directions and for a mole of the formula as it's written. A relative one has the largest as 100, and is null where symmetry forbids the line. Brackets give the direction of the field that is absorbed. Only the main shares of the kinetic energy are given.", "The remaining notes are on the crystal's structure and ground state.", "The gap of a halide in r²SCAN is typically 25 to 35% too narrow, by our tests."], "structure": {"cell": {"a": 9.204, "b": 6.637, "c": 7.815, "beta": 115.09}, "sites": [["Ca", "4e", 0, 0.4581, 0.25], ["Sc", "4a", 0, 0, 0], ["F", "4e", 0, 0.0909, 0.25], ["F", "8f", 0.0122, 0.3008, 0.9672], ["F", "8f", 0.236, 0.0239, 0.6225]], "relaxed_in": "r²SCAN", "starting_structure": "a calculated one from the Alexandria database"}, "values": {"infrared_active_lines": 21, "strongest_line_cm-1": 503, "its_intensity_km_per_mol": 790, "total_intensity_km_per_mol": 2679, "highest_polar_longitudinal_frequency_cm-1": 674, "lines": [{"frequency_cm-1": 50, "symmetry": "Bg", "relative_intensity": null, "raman_active": true, "kinetic_energy": "F 100%"}, {"frequency_cm-1": 57, "symmetry": "Bg", "relative_intensity": null, "raman_active": true, "kinetic_energy": "F 99%"}, {"frequency_cm-1": 74, "symmetry": "Ag", "relative_intensity": null, "raman_active": true, "kinetic_energy": "F 100%"}, {"frequency_cm-1": 89, "symmetry": "Bu (⊥ b)", "relative_intensity": 0, "raman_active": false, "kinetic_energy": "F 86%"}, {"frequency_cm-1": 101, "symmetry": "Au (∥ b)", "relative_intensity": 1, "raman_active": false, "kinetic_energy": "F 96%"}, {"frequency_cm-1": 108, "symmetry": "Bu (⊥ b)", "relative_intensity": 9, "raman_active": false, "kinetic_energy": "F 79%, Ca 21%"}, {"frequency_cm-1": 130, "symmetry": "Au (∥ b)", "relative_intensity": 14, "raman_active": false, "kinetic_energy": "F 83%"}, {"frequency_cm-1": 140, "symmetry": "Ag", "relative_intensity": null, "raman_active": true, "kinetic_energy": "F 99%"}, {"frequency_cm-1": 154, "symmetry": "Bu (⊥ b)", "relative_intensity": 7, "raman_active": false, "kinetic_energy": "F 88%"}, {"frequency_cm-1": 159, "symmetry": "Au (∥ b)", "relative_intensity": 0, "raman_active": false, "kinetic_energy": "F 86%"}, {"frequency_cm-1": 166, "symmetry": "Bu (⊥ b)", "relative_intensity": 1, "raman_active": false, "kinetic_energy": "Sc 46%, Ca 29%, F 25%"}, {"frequency_cm-1": 177, "symmetry": "Ag", "relative_intensity": null, "raman_active": true, "kinetic_energy": "F 95%"}, {"frequency_cm-1": 182, "symmetry": "Bg", "relative_intensity": null, "raman_active": true, "kinetic_energy": "F 70%, Ca 30%"}, {"frequency_cm-1": 184, "symmetry": "Bu (⊥ b)", "relative_intensity": 12, "raman_active": false, "kinetic_energy": "F 79%, Ca 18%"}, {"frequency_cm-1": 193, "symmetry": "Ag", "relative_intensity": null, "raman_active": true, "kinetic_energy": "Ca 75%, F 25%"}, {"frequency_cm-1": 208, "symmetry": "Au (∥ b)", "relative_intensity": 10, "raman_active": false, "kinetic_energy": "F 77%"}, {"frequency_cm-1": 217, "symmetry": "Ag", "relative_intensity": null, "raman_active": true, "kinetic_energy": "F 84%, Ca 16%"}, {"frequency_cm-1": 218, "symmetry": "Bg", "relative_intensity": null, "raman_active": true, "kinetic_energy": "F 91%"}, {"frequency_cm-1": 223, "symmetry": "Bu (⊥ b)", "relative_intensity": 22, "raman_active": false, "kinetic_energy": "F 69%, Ca 22%"}, {"frequency_cm-1": 229, "symmetry": "Au (∥ b)", "relative_intensity": 12, "raman_active": false, "kinetic_energy": "F 74%, Ca 17%"}, {"frequency_cm-1": 239, "symmetry": "Bg", "relative_intensity": null, "raman_active": true, "kinetic_energy": "F 65%, Ca 35%"}, {"frequency_cm-1": 251, "symmetry": "Bg", "relative_intensity": null, "raman_active": true, "kinetic_energy": "Ca 51%, F 49%"}, {"frequency_cm-1": 254, "symmetry": "Au (∥ b)", "relative_intensity": 2, "raman_active": false, "kinetic_energy": "F 57%, Sc 38%"}, {"frequency_cm-1": 264, "symmetry": "Bu (⊥ b)", "relative_intensity": 23, "raman_active": false, "kinetic_energy": "F 49%, Sc 45%"}, {"frequency_cm-1": 269, "symmetry": "Bg", "relative_intensity": null, "raman_active": true, "kinetic_energy": "Ca 66%, F 34%"}, {"frequency_cm-1": 289, "symmetry": "Ag", "relative_intensity": null, "raman_active": true, "kinetic_energy": "F 98%"}, {"frequency_cm-1": 299, "symmetry": "Au (∥ b)", "relative_intensity": 2, "raman_active": false, "kinetic_energy": "Sc 46%, F 30%, Ca 24%"}, {"frequency_cm-1": 337, "symmetry": "Bu (⊥ b)", "relative_intensity": 5, "raman_active": false, "kinetic_energy": "Ca 54%, Sc 31%, F 16%"}, {"frequency_cm-1": 429, "symmetry": "Au (∥ b)", "relative_intensity": 0, "raman_active": false, "kinetic_energy": "Sc 64%, F 33%", "motion": "stretches Sc–F"}, {"frequency_cm-1": 433, "symmetry": "Bu (⊥ b)", "relative_intensity": 19, "raman_active": false, "kinetic_energy": "F 60%, Sc 39%", "motion": "stretches Sc–F"}, {"frequency_cm-1": 434, "symmetry": "Bg", "relative_intensity": null, "raman_active": true, "kinetic_energy": "F 99%", "motion": "stretches Sc–F"}, {"frequency_cm-1": 437, "symmetry": "Ag", "relative_intensity": null, "raman_active": true, "kinetic_energy": "F 100%", "motion": "stretches Sc–F"}, {"frequency_cm-1": 446, "symmetry": "Au (∥ b)", "relative_intensity": 63, "raman_active": false, "kinetic_energy": "Sc 54%, F 45%", "motion": "stretches Sc–F"}, {"frequency_cm-1": 468, "symmetry": "Bg", "relative_intensity": null, "raman_active": true, "kinetic_energy": "F 96%", "motion": "stretches Sc–F"}, {"frequency_cm-1": 489, "symmetry": "Bu (⊥ b)", "relative_intensity": 33, "raman_active": false, "kinetic_energy": "F 80%, Sc 19%", "motion": "stretches Sc–F"}, {"frequency_cm-1": 503, "symmetry": "Bu (⊥ b)", "relative_intensity": 100, "raman_active": false, "kinetic_energy": "F 64%, Sc 36%", "motion": "stretches Sc–F"}, {"frequency_cm-1": 547, "symmetry": "Au (∥ b)", "relative_intensity": 3, "raman_active": false, "kinetic_energy": "F 67%, Sc 33%", "motion": "stretches Sc–F"}, {"frequency_cm-1": 552, "symmetry": "Ag", "relative_intensity": null, "raman_active": true, "kinetic_energy": "F 100%", "motion": "stretches Sc–F"}, {"frequency_cm-1": 590, "symmetry": "Bg", "relative_intensity": null, "raman_active": true, "kinetic_energy": "F 97%", "motion": "stretches Sc–F"}]}, "ground_state": {"method": "r²SCAN", "program": "dft", "energy_above_hull_meV_per_atom": 35, "magnetic_order": "none"}, "notes_on_the_results": {"notes": ["The Born charges, as means over directions and each element's atoms, are 2.46 for Ca, 3.57 for Sc and −1.21 for F. A line's dipole needn't follow from the mean Born charges, since their principal values run from −2.21 to −0.60 for F."]}, "run_times": {"this_property": ["r²SCAN DFPT Γ-point phonons, permittivity and Born charges with their ground state (14 atoms, 48 k-points, further k-points of its own for the field's response): 18 s on 16 vCPUs (AMD EPYC)."]}}